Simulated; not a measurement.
{"series": "ZnO with n Mg on cation sites, in a cell of 48 formula units, as a film at 0% strain", "what_changes": "the number n", "about": "These values are gathered from the members' own records, and the series may have further members that aren't given here. A pair of members is compared in the methods that have both. The methods disagree on it if two put it in opposite orders, each by more than any stated margin, and it's otherwise too close to tell if one is within that margin. Signs are counted likewise. A percentage is null where the mean size is within the margin. Agreement between methods doesn't show that they're right.", "quantities": [{"quantity": "the wurtzite phase's gap, in eV", "methods_and_checks": ["DFT, from structures that the learned potential PET-MAD proposed. Each semilocal functional has its own relaxations, and any other method is a single point on those of r²SCAN+rVV10. A film is a bulk cell, strained from its own composition's stress-free wurtzite phase. The gap counts a defect's level. The nearest checks against measurements follow. The HSE06 gap, against AlScN, AlBN, AlYN and ZnMgO films: 12% off on 13 values (mark 10%); the changes are 39% off; 7 of 8 go the right way. This missed our marks."], "members": [{"member": "n = 0 (Zn48O48)", "r²SCAN+rVV10": 1.21, "r²SCAN": 1.26, "PBEsol": 0.72, "LDA": 0.81, "HSE06": 2.57, "G₀W₀@r²SCAN": 3.09}, {"member": "n = 8 (Zn40Mg8O48)", "r²SCAN+rVV10": 1.62, "r²SCAN": 1.67, "PBEsol": 1.11, "LDA": 1.21, "HSE06": 2.96}, {"member": "n = 16 (Zn32Mg16O48)", "r²SCAN+rVV10": 2.03, "r²SCAN": 2.07, "PBEsol": 1.48, "LDA": 1.59, "HSE06": 3.34}, {"member": "n = 24 (Zn24Mg24O48)", "r²SCAN+rVV10": 2.44, "r²SCAN": 2.48, "PBEsol": 1.86, "LDA": 1.98, "HSE06": 3.71}, {"member": "n = 32 (Mg32Zn16O48)", "r²SCAN+rVV10": 2.92, "r²SCAN": 2.96, "PBEsol": 2.29, "LDA": 2.44, "HSE06": 4.13}], "agreement": {"margin": 0.03, "all methods": {"on_each_member's_sign": {"agree": 5, "disagree": 0}, "on_each_pair's_order": {"agree": 10, "disagree": 0}}, "r²SCAN against r²SCAN+rVV10": {"on_each_member's_sign": {"agree": 5, "disagree": 0}, "on_each_pair's_order": {"agree": 10, "disagree": 0}, "mean_difference": 0.044, "mean_absolute_difference_as_percent_of_the_mean_size": 2.2, "mean_absolute_difference_in_changes_between_members_as_percent_of_their_mean_size": 0.7}, "PBEsol against r²SCAN+rVV10": {"on_each_member's_sign": {"agree": 5, "disagree": 0}, "on_each_pair's_order": {"agree": 10, "disagree": 0}, "mean_difference": -0.552, "mean_absolute_difference_as_percent_of_the_mean_size": 27.0, "mean_absolute_difference_in_changes_between_members_as_percent_of_their_mean_size": 8.3}, "LDA against r²SCAN+rVV10": {"on_each_member's_sign": {"agree": 5, "disagree": 0}, "on_each_pair's_order": {"agree": 10, "disagree": 0}, "mean_difference": -0.438, "mean_absolute_difference_as_percent_of_the_mean_size": 21.4, "mean_absolute_difference_in_changes_between_members_as_percent_of_their_mean_size": 5.0}, "HSE06 against r²SCAN+rVV10": {"on_each_member's_sign": {"agree": 5, "disagree": 0}, "on_each_pair's_order": {"agree": 10, "disagree": 0}, "mean_difference": 1.3, "mean_absolute_difference_as_percent_of_the_mean_size": 63.5, "mean_absolute_difference_in_changes_between_members_as_percent_of_their_mean_size": 8.7}}}, {"quantity": "the barrier to uniform reversal by the layered hexagonal structure, in meV per formula unit", "methods_and_checks": ["DFT, from structures that the learned potential PET-MAD proposed. Each semilocal functional has its own relaxations, and any other method is a single point on those of r²SCAN+rVV10. A film is a bulk cell, strained from its own composition's stress-free wurtzite phase. A barrier is its top over the starting state, so it leaves out the larger climb from any lower structure on the way. Barriers have no measured values. The nearest checks against measurements follow, for r²SCAN+rVV10. The steepest slope of a uniform reversal's energy against its polarisation, in stress-free cells, against alloy films' coercive fields: 4.0 times as large on 9 values (mark 50%). This missed our marks. In clamped AlScN it's 6 times. Films switch by nuclei and moving walls. That slope's relative changes, against those of coercive fields: the changes are 39% off; 12 of 14 go the right way. This met our marks."], "members": [{"member": "n = 0 (Zn48O48)", "r²SCAN+rVV10": 251.5, "r²SCAN": 249.1, "PBEsol": 247.0, "LDA": 268.8, "HSE06": 286.3, "RPA@r²SCAN": 278.1}, {"member": "n = 8 (Zn40Mg8O48)", "r²SCAN+rVV10": 225.6, "r²SCAN": 225.6, "PBEsol": 221.4, "LDA": 239.1, "HSE06": 260.6}, {"member": "n = 16 (Zn32Mg16O48)", "r²SCAN+rVV10": 201.1, "r²SCAN": 204.1, "PBEsol": 198.7, "LDA": 211.2, "HSE06": 237.1}, {"member": "n = 24 (Zn24Mg24O48)", "r²SCAN+rVV10": 170.8, "r²SCAN": 177.3, "PBEsol": 170.8, "LDA": 177.2, "HSE06": 206.7}, {"member": "n = 32 (Mg32Zn16O48)", "r²SCAN+rVV10": 134.8, "r²SCAN": 144.3, "PBEsol": 136.1, "LDA": 135.3, "HSE06": 169.7}], "agreement": {"margin": 2.0, "all methods": {"on_each_member's_sign": {"agree": 5, "disagree": 0}, "on_each_pair's_order": {"agree": 10, "disagree": 0}}, "r²SCAN against r²SCAN+rVV10": {"on_each_member's_sign": {"agree": 5, "disagree": 0}, "on_each_pair's_order": {"agree": 10, "disagree": 0}, "mean_difference": 3.32, "mean_absolute_difference_as_percent_of_the_mean_size": 2.2, "mean_absolute_difference_in_changes_between_members_as_percent_of_their_mean_size": 10.5}, "PBEsol against r²SCAN+rVV10": {"on_each_member's_sign": {"agree": 5, "disagree": 0}, "on_each_pair's_order": {"agree": 10, "disagree": 0}, "mean_difference": -1.96, "mean_absolute_difference_as_percent_of_the_mean_size": 1.3, "mean_absolute_difference_in_changes_between_members_as_percent_of_their_mean_size": 5.5}, "LDA against r²SCAN+rVV10": {"on_each_member's_sign": {"agree": 5, "disagree": 0}, "on_each_pair's_order": {"agree": 10, "disagree": 0}, "mean_difference": 9.56, "mean_absolute_difference_as_percent_of_the_mean_size": 4.9, "mean_absolute_difference_in_changes_between_members_as_percent_of_their_mean_size": 14.1}, "HSE06 against r²SCAN+rVV10": {"on_each_member's_sign": {"agree": 5, "disagree": 0}, "on_each_pair's_order": {"agree": 10, "disagree": 0}, "mean_difference": 35.3, "mean_absolute_difference_as_percent_of_the_mean_size": 18.0, "mean_absolute_difference_in_changes_between_members_as_percent_of_their_mean_size": 1.2}}}, {"quantity": "the barrier on the lowest free path found, in meV per formula unit", "methods_and_checks": ["DFT, from structures that the learned potential PET-MAD proposed. Each semilocal functional has its own relaxations, and any other method is a single point on those of r²SCAN+rVV10. A film is a bulk cell, strained from its own composition's stress-free wurtzite phase. A barrier is its top over the starting state, so it leaves out the larger climb from any lower structure on the way. On a free path the rows of atoms needn't reverse in step, so its barrier depends on the cell's size. The main method is r²SCAN+rVV10. The other methods have only the saddle that is highest in the main one. Barriers have no measured values. The nearest checks against measurements follow, for r²SCAN+rVV10. The steepest slope of a uniform reversal's energy against its polarisation, in stress-free cells, against alloy films' coercive fields: 4.0 times as large on 9 values (mark 50%). This missed our marks. In clamped AlScN it's 6 times. Films switch by nuclei and moving walls. That slope's relative changes, against those of coercive fields: the changes are 39% off; 12 of 14 go the right way. This met our marks."], "members": [{"member": "n = 0 (Zn48O48)", "r²SCAN+rVV10": 69.5, "r²SCAN": 63.7, "PBEsol": 61.4, "LDA": 69.4, "HSE06": 60.4}, {"member": "n = 8 (Zn40Mg8O48)", "r²SCAN+rVV10": 64.1, "r²SCAN": 58.7, "PBEsol": 57.1, "LDA": 64.4, "HSE06": 54.5}, {"member": "n = 16 (Zn32Mg16O48)", "r²SCAN+rVV10": 60.5, "r²SCAN": 55.8, "PBEsol": 53.5, "LDA": 59.9, "HSE06": 52.3}, {"member": "n = 24 (Zn24Mg24O48)", "r²SCAN+rVV10": 58.1, "r²SCAN": 54.0, "PBEsol": 52.6, "LDA": 58.4, "HSE06": 50.6}, {"member": "n = 32 (Mg32Zn16O48)", "r²SCAN+rVV10": 59.2, "r²SCAN": 55.9, "PBEsol": 53.5, "LDA": 58.1, "HSE06": 53.2}], "agreement": {"margin": 2.0, "all methods": {"on_each_member's_sign": {"agree": 5, "disagree": 0}, "on_each_pair's_order": {"agree": 6, "disagree": 0, "too_close_to_tell": 4}}, "r²SCAN against r²SCAN+rVV10": {"on_each_member's_sign": {"agree": 5, "disagree": 0}, "on_each_pair's_order": {"agree": 7, "disagree": 0, "too_close_to_tell": 3}, "mean_difference": -4.66, "mean_absolute_difference_as_percent_of_the_mean_size": 7.5, "mean_absolute_difference_in_changes_between_members_as_percent_of_their_mean_size": 22.7}, "PBEsol against r²SCAN+rVV10": {"on_each_member's_sign": {"agree": 5, "disagree": 0}, "on_each_pair's_order": {"agree": 7, "disagree": 0, "too_close_to_tell": 3}, "mean_difference": -6.66, "mean_absolute_difference_as_percent_of_the_mean_size": 10.7, "mean_absolute_difference_in_changes_between_members_as_percent_of_their_mean_size": 23.5}, "LDA against r²SCAN+rVV10": {"on_each_member's_sign": {"agree": 5, "disagree": 0}, "on_each_pair's_order": {"agree": 7, "disagree": 0, "too_close_to_tell": 3}, "mean_difference": -0.24, "mean_absolute_difference_as_percent_of_the_mean_size": 0.8, "mean_absolute_difference_in_changes_between_members_as_percent_of_their_mean_size": 13.4}, "HSE06 against r²SCAN+rVV10": {"on_each_member's_sign": {"agree": 5, "disagree": 0}, "on_each_pair's_order": {"agree": 6, "disagree": 0, "too_close_to_tell": 4}, "mean_difference": -8.08, "mean_absolute_difference_as_percent_of_the_mean_size": 13.0, "mean_absolute_difference_in_changes_between_members_as_percent_of_their_mean_size": 31.8}}}, {"quantity": "the polarisation that reverses by the layered hexagonal structure, in μC/cm²", "methods_and_checks": ["DFT, from structures that the learned potential PET-MAD proposed. Each semilocal functional has its own relaxations, and any other method is a single point on those of r²SCAN+rVV10. A film is a bulk cell, strained from its own composition's stress-free wurtzite phase. The nearest checks against measurements follow, for r²SCAN+rVV10. The polarisation, against the remanent one of AlScN, AlBN, AlYN, AlGdN, GaScN and ZnMgO films: 7% off on 15 values (mark 10%); the changes are 37% off; 6 of 6 go the right way. This met our marks."], "members": [{"member": "n = 0 (Zn48O48)", "r²SCAN+rVV10": 85.5, "r²SCAN": 84.9, "PBEsol": 85.6, "LDA": 88.1}, {"member": "n = 8 (Zn40Mg8O48)", "r²SCAN+rVV10": 84.1, "r²SCAN": 83.6, "PBEsol": 84.2, "LDA": 86.6}, {"member": "n = 16 (Zn32Mg16O48)", "r²SCAN+rVV10": 82.5, "r²SCAN": 82.2, "PBEsol": 82.5, "LDA": 84.8}, {"member": "n = 24 (Zn24Mg24O48)", "r²SCAN+rVV10": 80.6, "r²SCAN": 80.5, "PBEsol": 80.6, "LDA": 82.6}, {"member": "n = 32 (Mg32Zn16O48)", "r²SCAN+rVV10": 78.3, "r²SCAN": 78.4, "PBEsol": 78.2, "LDA": 79.9}], "agreement": {"margin": 0.3, "all methods": {"on_each_member's_sign": {"agree": 5, "disagree": 0}, "on_each_pair's_order": {"agree": 10, "disagree": 0}}, "r²SCAN against r²SCAN+rVV10": {"on_each_member's_sign": {"agree": 5, "disagree": 0}, "on_each_pair's_order": {"agree": 10, "disagree": 0}, "mean_difference": -0.28, "mean_absolute_difference_as_percent_of_the_mean_size": 0.4, "mean_absolute_difference_in_changes_between_members_as_percent_of_their_mean_size": 10.1}, "PBEsol against r²SCAN+rVV10": {"on_each_member's_sign": {"agree": 5, "disagree": 0}, "on_each_pair's_order": {"agree": 10, "disagree": 0}, "mean_difference": 0.02, "mean_absolute_difference_as_percent_of_the_mean_size": 0.1, "mean_absolute_difference_in_changes_between_members_as_percent_of_their_mean_size": 2.8}, "LDA against r²SCAN+rVV10": {"on_each_member's_sign": {"agree": 5, "disagree": 0}, "on_each_pair's_order": {"agree": 10, "disagree": 0}, "mean_difference": 2.2, "mean_absolute_difference_as_percent_of_the_mean_size": 2.7, "mean_absolute_difference_in_changes_between_members_as_percent_of_their_mean_size": 14.0}}}]}